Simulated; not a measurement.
{"defect": "a vacancy of O", "passivant": "2 H", "place": "0.8 Å into the amorphous Al₂O₃ from interface 1, the Si face, (0001), of 4H-SiC under Al₂O₃", "stack": "Al₂O₃ on 4H-SiC(0001)", "series": ["the passivants of one O vacancy (at O156, a vacancy of O) in a stack of Al₂O₃ on 4H-SiC(0001), by the passivant"], "model": "The clean cell has 285 atoms and is 11.1 × 11.1 Å in the plane. It repeats 12 Å of 4H-SiC and 12 Å of amorphous Al₂O₃, with no vacuum. The cell is a periodic stack of 12 Å of 4H-SiC(0001), at its own r²SCAN lattice in the plane, and 12 Å of amorphous Al₂O₃, of about 3.1 g/cm³. The channel's two faces have 13 Si–O, 7 C–Al, 6 C–O, 2 C–H and 2 Si–H bonds. The film has just enough oxygen to close every shell. The learned potentials NEP89 and PET-MAD melted the film and cooled it over about 90 ps, with restraints that kept the faces' chosen bonds, the layers and a small dipole, and kept it from crystallising. It was chosen from several such quenches for a clean gap and a weak field in the channel, in r²SCAN. r²SCAN made and undid 12 defects in it, to let it settle, and relaxed its atoms and its period. A real interface has many local structures, and this is only one model. The disorder of so small a cell leaves a built-in field of about 0.9 V/nm in the film, in HSE06, which shifts its levels with depth.", "method": "Plane-wave PAW DFT in our DFT code, with waves that fade out about a cutoff of 510 eV and end at 561, the one k-point (¼, ¼, ¼) and 0.01 eV of Gaussian smearing. The meta-GGA r²SCAN and the screened hybrid HSE06 each relaxed all the atoms, at a fixed lattice. The learned potential PET-MAD, which knows no charge, relaxed 46 starts of the bare defect and 102 with the passivant, and proposed their forms. Rough neutral single points, and then the relaxed states' orbitals, suggested which charges could be stable with the Fermi level between about -1.6 and 3.7 eV on HSE06's scale below. No charge past ±4 was tried, nor past ±2 in a cell that differs from the clean one only by an O atom or an added H. r²SCAN relaxed the likeliest forms, and any that were built by rule, with the charge +2, +1 or 0 when bare and +4, +3, +2, +1 or 0 with the passivant. In each charge that the bare defect or the passivated one held, it also relaxed any new form among the lowest two that another learned potential found from those forms and 32 or more distortions. For the bare and the passivated defect that search had two rounds, whose starts and forms are counted together, repeats included. The second had more and other distortions, and handed up to twice as many forms to r²SCAN. HSE06 relaxed the lowest of them, and further starts. Each charge's lowest state was then solved again with a free spin and a search for lower electronic states. A charge counts only if it stays at the defect, and its periodic images are removed by this study's own solution of Komsa and Pasquarello's model for layered dielectrics. The single points are only of the charges that HSE06 holds. So small a cell can't show a shallow level. A layer's band edges are calculated apart, in the same functional on a k-mesh, and lined up by the potential at its inner atoms. They are the bulk material's, and lack a thin layer's confinement, though a monolayer's are those of the lone sheet. A crystal's have r²SCAN's shift from spin–orbit coupling, which nothing else has, and a glass's lie in the tails of its bands. No energy has vibrations or temperature.", "known_errors": "Against 10 measured activation energies of H₂'s reaction with dangling bonds and of the H's loss, with zero-point terms, HSE06 was 0.35 eV off on average (16% of their size). That missed our marks, but beat predicting no change between like cases. The others' mean misses were: HISS 0.36 eV (17%), r²SCAN 0.39 eV (18%). At the Si and Ge of a channel, its barriers counted from H₂ in the gas were on average 0.33 eV too low (21%), and its energies to free an H atom 0.48 eV too high (18%). Some of the measured barriers count from H₂ dissolved in the oxide, which could move that first error by 0.1 eV (6%) either way. Those are all in Si, SiGe, SiC or SiO₂, and no other material's, passivant's or step's energy was checked. r²SCAN's anharmonic X–H stretches were on average 2.6% from 12 measured ones, some of them on free surfaces. That failed our check, as it did no better between like cases than predicting no change. Against 10 measured levels of dangling bonds at Si and SiC under SiO₂, HSE06 was 0.58 eV off on average (28% of the gap). That failed our check, as it did no better between like cases than predicting no change. On Si its +1/0 levels were on average 0.31 eV too low (28%), and its 0/−1 levels 0.13 eV too high (12%). On SiC those of a C adatom over a second-layer C, which may not be the measured centre, were 2.01 eV too high (62%). On the hollow site, which was tried afterwards, its +1/0 level was 0.43 eV too low (13%), and its 0/−1 level 0.92 eV too high (28%). Against 46 measured levels of main-group defects in bulk crystals, placed in the middle of such stacks' channels, HSE06 gave a value for 43, and was 0.13 eV off on average (7% of the gap). That missed our marks, but beat predicting no change between like cases. Against 24 measured levels of transition metals placed likewise, HSE06 was 0.18 eV off on average (13% of the gap). That passed our check. Against 9 measured levels in insulators, which are less surely assigned, HSE06 gave a value for 7, and was 0.54 eV off on average (8% of the insulator's calculated gap), mostly too low. That missed our marks, but beat predicting no change between like cases. Against 36 measured valence offsets at insulators, HSE06 was 0.73 eV off on average (36% of their size), mostly too low. That missed our marks, but beat predicting no change between like cases. HSE06's isotropic hyperfine couplings were a median of 22% from 9 measured ones. That missed our marks, but beat predicting no change between like cases. This stack's HSE06 barrier for holes from 4H-SiC into amorphous Al₂O₃, at its (0001) face, is 0.25 eV (14%) under one laboratory's measurement. This stack's HSE06 barrier for electrons from 4H-SiC into amorphous Al₂O₃, at its (0001) face, is 0.89 eV (57%) under one laboratory's measurement. A 4×4 k-mesh moved r²SCAN's formation energies of seven defects by up to 0.03 eV (about 1%) in a stack on Si that is 12 Å wide, and a Si vacancy's by 0.18 eV (about 5%) in one of 11 Å. The search for forms had one round unless the method says two, and it can miss a lower one, above all in a glass. After one round, a harder search put some charge over 0.1 eV lower in r²SCAN in 18 of 70 random defects, by 0.55 eV on average (19% of those formation energies) and up to 1.3. After two, a third round did so in 8 of 50 others, by 0.47 eV on average (23% of those formation energies) and up to 1.0. A state with fewer than two unpaired electrons had our DFT code's light search for lower electronic states, and its standard one lowered none of 180 such states. In 139 defects, VASP's r²SCAN levels on the same structures differed by 0.02 eV on average (0.8% of the first layer's HSE06 gap). In 73 cases drawn at random, a wider search from another seed found a passivated form over 0.1 eV lower in r²SCAN for 21, by up to 3.44 eV (74% of its binding energy). In 69 cases, VASP's r²SCAN binding energy on the same structures differed by 0.03 eV on average (0.5%).", "notes": ["In HSE06's charge +4 the passivant has left the vacancy's neighbours, and bonds only to O257 and O162. That charge's energies and levels are those of the open vacancy with the passivant beside it.", "In HSE06's charge +3 the passivant has left the vacancy's neighbours, and bonds only to O257 and O162. That charge's energies and levels are those of the open vacancy with the passivant beside it.", "The lone interstitial: In HSE06's charge +1 it brings the new bond O239–H286. In HSE06's charge −1 it brings the new bonds C8–Al207, O166–Al263, O171–H286 and Al254–O282. ", "Bare: In HSE06 these atoms have left their sites in the clean stack, by up to 1.7 Å: in charge 0, Al197. The energies and levels of such a charge include that rearrangement.", "Bare: No vacancy was annealed. An ionic glass can close up around an ionised one, so charge +2 may reach lower forms, which would raise its levels. In two bulk cells of amorphous IGZO, anneals gained 0.5 to 0.9 eV, though much of that may have been the glass's own ageing.", "Bare: The defect may have further levels in its own layer's wider gap, since a charge whose orbital lies in the bands of 4H-SiC can't be kept on it here.", "With the passivant: The defect may have further levels in its own layer's wider gap, since a charge whose orbital lies in the bands of 4H-SiC can't be kept on it here.", "With the passivant: At a level outside the gap of 4H-SiC, one of the two charges would in time give its carrier to those bands. It stays at the defect here, since this thin cell's gap is wider or its own atoms hold it."], "conventions": "Edges, levels and orbitals count from each functional's own valence edge of 4H-SiC, where that layer comes nearest to the bare defect, though a lone interstitial inside that layer counts from the edge at its own place. A built-in field makes that edge vary with depth, which moves any energy that changes the charge. A binding energy is what it takes to remove the passivant, and a reaction energy is negative where passivation gives energy off. An energy at an edge or at mid-gap has the Fermi level there in 4H-SiC, and each defect in its lowest held charge. Atoms keep their numbers in the clean stack, added ones follow those, and z runs across the layers. Each near atom is at its periodic image nearest the defect, so a bond may cross the cell's edge. An IAO charge is an atom's charge in our DFT code's intrinsic atomic orbitals.", "band_edges_eV": {"HSE06": {"4H-SiC": {"valence": 0.0, "conduction": 3.13}, "amorphous Al₂O₃": {"valence": -1.69, "conduction": 3.75}}, "HISS": {"4H-SiC": {"valence": 0.0, "conduction": 3.67}, "amorphous Al₂O₃": {"valence": -2.01, "conduction": 4.5}}, "TASK": {"4H-SiC": {"valence": 0.0, "conduction": 2.96}, "amorphous Al₂O₃": {"valence": -1.47, "conduction": 4.65}}, "r²SCAN": {"4H-SiC": {"valence": 0.0, "conduction": 2.6}, "amorphous Al₂O₃": {"valence": -1.29, "conduction": 3.08}}, "G₀W₀ from HSE06, in the bulk crystal, on HSE06's scale, with no like correction to the defect's levels": {"known_error": "G₀W₀'s edges aren't shown to be better than the hybrids'. It has no vertex terms or vibrations, its gap of Si is 1.41 eV, or 26% over the 1.12 measured at room temperature, and a start from r²SCAN made seven crystals' gaps 6 to 15% narrower.", "4H-SiC": {"valence": -0.68, "conduction": 3.01}}}, "binding_energy_eV": {"against 2 free H atoms": {"with both in charge +2": {"HSE06": 5.91, "HISS": 5.96, "r²SCAN": 6.0}, "with both in charge 0": {"HSE06": 4.46, "HISS": 4.6, "r²SCAN": 4.61}, "at the valence edge": {"HSE06": 5.91, "HISS": 6.45, "r²SCAN": 6.0}, "at mid-gap": {"HSE06": 5.03, "HISS": 5.27, "r²SCAN": 4.74}, "at the conduction edge": {"HSE06": 4.46, "HISS": 4.6, "r²SCAN": 4.61}}, "against 2 separate atoms of interstitial H, as found at one place 4.6 Å into the amorphous Al₂O₃": {"at the valence edge, where HSE06 gives that the charge +1": {"HSE06": 0.75}}}, "reaction_energy_at_mid-gap_eV": {"exchanging atoms with H₂ molecules": {"HSE06": -0.5, "HISS": -0.74, "r²SCAN": -0.07}}, "effect on the gap of 4H-SiC": {"bare, it has a deep level in the gap; with the passivant, it has a deep level in the gap": ["HSE06", "TASK", "r²SCAN"], "bare, it has a deep level in the gap; with the passivant, it has a deep level in the gap, but in charge +4 the passivant has left the vacancy": ["HISS"]}, "lowest_held_charges_as_the_Fermi_level_rises_through_that_gap": {"bare": {"HSE06": ["+2", "0"], "HISS": ["+2", "0"], "TASK": ["+2", "+1", "0"], "r²SCAN": ["+2", "+1", "0"]}, "passivated": {"HSE06": ["+2", "0"], "HISS": ["+4", "+2", "0"], "TASK": ["+2", "0"], "r²SCAN": ["+2", "0"]}}, "charge_transition_levels_eV": {"bare": {"+2/+1, which are never the lowest together in HSE06": {"HSE06": 1.21, "HISS": 1.58, "TASK": 0.69, "r²SCAN": 0.66}, "+2/0": {"HSE06": 1.13, "HISS": 1.49, "TASK": 0.71, "r²SCAN": 0.67}, "+1/0, which are never the lowest together in HSE06": {"HSE06": 1.04, "HISS": 1.4, "TASK": 0.73, "r²SCAN": 0.68}}, "passivated": {"+4/+3, which are never the lowest together in HSE06": {"HSE06": 0.79, "HISS": 1.1, "TASK": 0.39, "r²SCAN": 0.28}, "+4/+2": {"HSE06": -0.04, "HISS": 0.25, "TASK": -0.67, "r²SCAN": -0.54}, "+3/+2, which are never the lowest together in HSE06": {"HSE06": -0.87, "HISS": -0.6, "TASK": -1.73, "r²SCAN": -1.35}, "+2/0": {"HSE06": 1.85, "HISS": 2.17, "TASK": 1.5, "r²SCAN": 1.37}}}, "agreement_of_the_functionals": {"spread_of_the_binding_energy_at_mid-gap": "0.53 eV, or 11% of HSE06's binding energy", "all_give_the_reaction_with_the_elements_one_sign": true}, "bare_at_mid-gap_in_HSE06": [{"charge": "0", "net_spin_moment_mu_B": 0, "atoms": [{"atom": "Si141", "bonds_angstrom": {"C132": 1.906, "C125": 1.908, "C129": 1.92, "Al197": 2.575}, "bond_angles_degrees": [78.0, 104.5, 107.2, 107.9, 125.0, 126.5], "iao_charge": 0.64, "iao_charge_in_the_clean_stack": 1.28}, {"atom": "Al197", "bonds_angstrom": {"O159": 1.764, "O211": 1.834, "O162": 1.881, "Si141": 2.575}, "bond_angles_degrees": [94.6, 96.9, 97.9, 106.9, 115.1, 138.0], "iao_charge": 1.05, "iao_charge_in_the_clean_stack": 1.3}, {"atom": "O152", "bonds_angstrom": {"Si137": 1.614, "Al268": 1.787}, "bond_angles_degrees": [132.4], "iao_charge": -0.92, "iao_charge_in_the_clean_stack": -0.85}, {"atom": "O159", "bonds_angstrom": {"Si144": 1.633, "Al197": 1.764}, "bond_angles_degrees": [114.4], "iao_charge": -0.9, "iao_charge_in_the_clean_stack": -0.86}, {"atom": "Al221", "bonds_angstrom": {"O223": 1.836, "O238": 1.851, "O154": 1.853, "O199": 1.952, "O155": 1.998}, "iao_charge": 1.3, "iao_charge_in_the_clean_stack": 1.28}, {"atom": "O238", "bonds_angstrom": {"Al281": 1.825, "Al273": 1.832, "Al221": 1.851}, "bond_angles_degrees": [105.1, 115.9, 123.5], "iao_charge": -0.88, "iao_charge_in_the_clean_stack": -0.85}], "distances_across_the_defect_angstrom": {"Si141–Al197": 2.57}, "new_bonds_angstrom": {"Si141–Al197": 2.57, "O162–Al197": 1.88}, "broken_bonds_angstrom": {"O152–Al197": 3.65, "O159–Al221": 2.75, "Al197–O238": 3.37}, "largest_move_of_a_host_atom_angstrom": {"within 5 Å": 1.68, "beyond": 0.35}, "localised_orbitals": [{"eV": -0.16, "spin": "both", "filling": 1.0, "share_on_the_near_atoms": 0.72, "largest_shares": {"Si141": 0.25, "Al197": 0.17, "C132": 0.1, "C125": 0.04}}], "included_correction_for_periodic_images_eV": 0.0}], "passivated_in_HSE06": [{"charge": "+4", "net_spin_moment_mu_B": 0, "atoms": [{"atom": "H286", "bonds_angstrom": {"O257": 0.967}, "iao_charge": 0.41}, {"atom": "H287", "bonds_angstrom": {"O162": 0.974}, "iao_charge": 0.42}, {"atom": "Si141", "bonds_angstrom": {"C129": 1.796, "C132": 1.801, "C125": 1.803}, "bond_angles_degrees": [119.6, 119.8, 120.1], "iao_charge": 1.21, "iao_charge_in_the_clean_stack": 1.28}, {"atom": "Al197", "bonds_angstrom": {"O159": 1.792, "O238": 1.808, "O211": 1.887, "O152": 1.89, "O278": 1.994}, "iao_charge": 1.33, "iao_charge_in_the_clean_stack": 1.3}, {"atom": "O157", "bonds_angstrom": {"Si142": 1.661, "Al248": 1.755}, "bond_angles_degrees": [129.6], "iao_charge": -0.9, "iao_charge_in_the_clean_stack": -0.86}, {"atom": "Al268", "bonds_angstrom": {"O278": 1.785, "O152": 1.795, "O226": 1.803, "O153": 1.86}, "bond_angles_degrees": [83.3, 95.6, 102.4, 111.8, 112.7, 143.2], "iao_charge": 1.36, "iao_charge_in_the_clean_stack": 1.31}, {"atom": "O159", "bonds_angstrom": {"Si144": 1.653, "Al197": 1.792}, "bond_angles_degrees": [137.0], "iao_charge": -0.91, "iao_charge_in_the_clean_stack": -0.86}, {"atom": "Al221", "bonds_angstrom": {"O223": 1.831, "O199": 1.884, "O155": 1.902, "O154": 1.939, "O238": 2.029}, "iao_charge": 1.33, "iao_charge_in_the_clean_stack": 1.28}], "distances_across_the_defect_angstrom": {"Si141–Al197": 4.03}, "new_bonds_angstrom": {"O162–H287": 0.97, "Al197–O278": 1.99, "O226–Al268": 1.8, "O257–H286": 0.97}, "broken_bonds_angstrom": {"O157–Al268": 2.86, "O159–Al221": 2.99, "Al248–O278": 3.03, "O257–Al268": 2.77}, "largest_move_of_a_host_atom_angstrom": {"within 5 Å": 1.04, "beyond": 0.23}, "localised_orbitals": [{"eV": 2.01, "spin": "both", "filling": 0.0, "share_on_the_near_atoms": 0.58, "largest_shares": {"Si141": 0.34, "C125": 0.05}}], "included_correction_for_periodic_images_eV": 1.62}, {"charge": "+3", "net_spin_moment_mu_B": 1, "atoms": [{"atom": "H286", "bonds_angstrom": {"O257": 0.968}, "iao_charge": 0.42}, {"atom": "H287", "bonds_angstrom": {"O162": 0.971}, "iao_charge": 0.42}, {"atom": "Si141", "bonds_angstrom": {"C125": 1.864, "C132": 1.866, "C129": 1.867}, "bond_angles_degrees": [111.0, 111.4, 112.3], "iao_charge": 0.82, "iao_charge_in_the_clean_stack": 1.28}, {"atom": "Al197", "bonds_angstrom": {"O159": 1.809, "O238": 1.836, "O152": 1.883, "O211": 1.893, "O278": 2.038}, "iao_charge": 1.27, "iao_charge_in_the_clean_stack": 1.3}, {"atom": "O157", "bonds_angstrom": {"Si142": 1.667, "Al248": 1.761}, "bond_angles_degrees": [128.6], "iao_charge": -0.9, "iao_charge_in_the_clean_stack": -0.86}, {"atom": "Al268", "bonds_angstrom": {"O278": 1.785, "O152": 1.79, "O226": 1.808, "O153": 1.865}, "bond_angles_degrees": [84.2, 95.8, 101.8, 110.9, 113.2, 143.1], "iao_charge": 1.35, "iao_charge_in_the_clean_stack": 1.31}, {"atom": "O159", "bonds_angstrom": {"Si144": 1.656, "Al197": 1.809}, "bond_angles_degrees": [132.5], "iao_charge": -0.9, "iao_charge_in_the_clean_stack": -0.86}, {"atom": "Al221", "bonds_angstrom": {"O223": 1.854, "O199": 1.893, "O155": 1.907, "O154": 1.944, "O238": 2.03}, "iao_charge": 1.32, "iao_charge_in_the_clean_stack": 1.28}], "distances_across_the_defect_angstrom": {"Si141–Al197": 3.53}, "new_bonds_angstrom": {"O162–H287": 0.97, "Al197–O278": 2.04, "O226–Al268": 1.81, "O257–H286": 0.97}, "broken_bonds_angstrom": {"O157–Al268": 2.83, "O159–Al221": 2.72, "Al248–O278": 2.97, "O257–Al268": 2.77}, "largest_move_of_a_host_atom_angstrom": {"within 5 Å": 1.01, "beyond": 0.19}, "hirshfeld_spins": {"Si141": 0.48}, "hyperfine_couplings_MHz": [{"atom": "Si141", "isotope": "Si-29", "isotropic": -325.2, "principal_values": [-445.1, -265.6, -264.9]}, {"atom": "C125", "isotope": "C-13", "isotropic": 24.3, "principal_values": [18.3, 18.5, 35.9]}, {"atom": "C132", "isotope": "C-13", "isotropic": 19.9, "principal_values": [14.9, 15.1, 29.8]}, {"atom": "C129", "isotope": "C-13", "isotropic": 17.9, "principal_values": [13.5, 13.7, 26.5]}], "localised_orbitals": [{"eV": -0.34, "spin": "up", "filling": 1.0, "share_on_the_near_atoms": 0.63, "largest_shares": {"Si141": 0.4, "C125": 0.07, "C132": 0.06}}, {"eV": 1.87, "spin": "down", "filling": 0.0, "share_on_the_near_atoms": 0.69, "largest_shares": {"Si141": 0.4, "Al197": 0.07}}], "included_correction_for_periodic_images_eV": 1.01}, {"charge": "+2", "net_spin_moment_mu_B": 0, "atoms": [{"atom": "H286", "bonds_angstrom": {"O226": 0.976}, "iao_charge": 0.39}, {"atom": "H287", "bonds_angstrom": {"Si141": 1.533}, "iao_charge": -0.17}, {"atom": "Si141", "bonds_angstrom": {"H287": 1.533, "C132": 1.859, "C129": 1.866, "C125": 1.867}, "bond_angles_degrees": [104.5, 105.5, 109.5, 111.6, 112.2, 113.1], "iao_charge": 0.99, "iao_charge_in_the_clean_stack": 1.28}, {"atom": "Al197", "bonds_angstrom": {"O159": 1.759, "O152": 1.785, "O238": 1.817, "O211": 1.87}, "bond_angles_degrees": [86.5, 88.7, 105.6, 110.7, 116.9, 131.1], "iao_charge": 1.33, "iao_charge_in_the_clean_stack": 1.3}, {"atom": "O152", "bonds_angstrom": {"Si137": 1.689, "Al197": 1.785}, "bond_angles_degrees": [123.5], "iao_charge": -0.89, "iao_charge_in_the_clean_stack": -0.85}, {"atom": "Al268", "bonds_angstrom": {"O257": 1.77, "O157": 1.773, "O278": 1.788, "O153": 1.835}, "bond_angles_degrees": [85.3, 86.8, 100.6, 110.8, 127.3, 153.1], "iao_charge": 1.35, "iao_charge_in_the_clean_stack": 1.31}], "distances_across_the_defect_angstrom": {"Si141–Al197": 3.46}, "new_bonds_angstrom": {"Si141–H287": 1.53, "O223–Al273": 1.95, "O226–H286": 0.98}, "broken_bonds_angstrom": {"O152–Al268": 2.73}, "largest_move_of_a_host_atom_angstrom": {"within 5 Å": 0.6, "beyond": 0.16}, "included_correction_for_periodic_images_eV": 0.45, "near_atoms_angstrom": {"H287": [0.16, 0.12, -0.34], "Si141": [0.25, 0.12, -1.87], "Al197": [-1.84, -0.58, 0.8], "O211": [-0.74, -0.65, 2.3], "O285": [1.63, 0.9, 1.78], "O152": [-2.52, 0.81, -0.09], "Al248": [0.78, 2.39, 1.07], "O159": [-2.01, -2.06, -0.14], "C132": [-0.18, -1.61, -2.39], "C125": [-1.0, 1.38, -2.42], "O278": [-1.05, 2.08, 1.91], "Al243": [0.84, -0.01, 3.02], "O160": [2.19, 2.25, -0.21], "O157": [-0.45, 3.13, -0.18], "O162": [1.11, -2.99, -0.16], "C129": [1.95, 0.62, -2.45], "O165": [3.23, -0.5, -0.23], "Si137": [-2.68, 0.86, -1.77], "Si144": [-1.89, -2.11, -1.8], "Si145": [2.37, 2.34, -1.87], "O238": [-3.18, -1.16, 1.88], "Al268": [-1.87, 3.28, 0.88], "H286": [-3.92, 1.42, 1.09], "O226": [-4.38, 1.4, 1.96], "O153": [-3.31, 3.93, -0.05], "O257": [-2.19, 4.56, 2.06]}}, {"charge": "0", "net_spin_moment_mu_B": 0, "atoms": [{"atom": "H286", "bonds_angstrom": {"Si141": 1.468}, "iao_charge": -0.14}, {"atom": "H287", "bonds_angstrom": {"Al197": 1.533}, "iao_charge": -0.23}, {"atom": "Si141", "bonds_angstrom": {"H286": 1.468, "C129": 1.863, "C125": 1.876, "C132": 1.892}, "bond_angles_degrees": [100.3, 105.6, 110.3, 111.3, 113.0, 115.9], "iao_charge": 0.96, "iao_charge_in_the_clean_stack": 1.28}, {"atom": "Al197", "bonds_angstrom": {"H287": 1.533, "O238": 1.797, "O159": 1.841, "O152": 1.853}, "bond_angles_degrees": [86.2, 95.4, 110.1, 111.6, 115.2, 132.8], "iao_charge": 1.08, "iao_charge_in_the_clean_stack": 1.3}, {"atom": "O211", "bonds_angstrom": {"Al281": 1.762, "Al243": 1.766, "Al253": 1.922}, "bond_angles_degrees": [89.4, 96.7, 146.7], "iao_charge": -0.91, "iao_charge_in_the_clean_stack": -0.88}], "distances_across_the_defect_angstrom": {"Si141–Al197": 3.48}, "new_bonds_angstrom": {"Si141–H286": 1.47, "Al197–H287": 1.53, "O211–Al253": 1.92, "Al234–O242": 2.23}, "broken_bonds_angstrom": {"Al197–O211": 2.54}, "largest_move_of_a_host_atom_angstrom": {"within 5 Å": 0.55, "beyond": 0.18}, "included_correction_for_periodic_images_eV": -0.01}], "hydrogen's_vibrations_in_r²SCAN": {"charge": "+2", "stretches_with_only_that_bond's_atoms_moving_per_cm": [{"bond": "O226–H286", "length_angstrom": 0.981, "with_H": {"harmonic": 3448, "anharmonic_fundamental": 3196}, "with_D": {"harmonic": 2510, "anharmonic_fundamental": 2377}}, {"bond": "Si141–H287", "length_angstrom": 1.537, "with_H": {"harmonic": 1910, "anharmonic_fundamental": 1841}, "with_D": {"harmonic": 1375, "anharmonic_fundamental": 1338}}], "harmonic_modes_of_its_H_with_all_other_atoms_held_per_cm": [704, 801, 831, 1060, 1891, 3347], "their_zero_point_energy_eV": {"H": 0.535, "D": 0.379}}, "higher_forms_with_the_passivant": {"charge +4": {"r²SCAN": [{"eV_higher": 0.56, "net_spin_moment_mu_B": 0, "new_bonds_angstrom": {"O157–H286": 0.98, "O162–H287": 0.98, "Al197–O278": 1.95, "O226–Al268": 1.85}, "broken_bonds_angstrom": {"O157–Al268": 2.81, "O159–Al221": 3.03, "O160–Al201": 2.58, "Al248–O278": 2.9}}, {"eV_higher": 0.82, "net_spin_moment_mu_B": 0, "new_bonds_angstrom": {"H151–Al264": 1.81, "O162–H286": 0.98, "Al197–O278": 1.92, "O226–Al268": 1.93, "O285–H287": 0.98}, "broken_bonds_angstrom": {"O157–Al268": 2.6, "O159–Al221": 3.03, "O160–Al201": 2.53, "Al248–O278": 2.97, "Al264–O285": 2.7}}, {"eV_higher": 1.6, "net_spin_moment_mu_B": 0, "new_bonds_angstrom": {"H151–Al264": 1.86, "O184–Al210": 2.14, "Al197–O278": 2.02, "O223–Al273": 1.99, "O226–H287": 0.98, "O285–H286": 0.98}, "broken_bonds_angstrom": {"O159–Al221": 2.76, "O160–Al201": 2.59, "Al248–O278": 2.92, "Al264–O285": 2.6}}]}, "charge +2": {"r²SCAN": [{"eV_higher": 0.81, "net_spin_moment_mu_B": 0, "new_bonds_angstrom": {"Si141–H287": 1.5, "O155–Al197": 1.9, "O184–Al210": 2.1, "O211–Al253": 1.95, "O223–Al273": 1.98, "O226–H286": 0.98}, "broken_bonds_angstrom": {"O152–Al268": 2.66, "O155–Al217": 2.86, "O159–Al221": 2.73, "Al197–O211": 3.17}}, {"eV_higher": 1.03, "net_spin_moment_mu_B": 0, "new_bonds_angstrom": {"Si141–Al197": 2.55, "O152–H287": 1.02, "O162–Al197": 1.85, "O238–H286": 1.01}, "broken_bonds_angstrom": {"O152–Al197": 3.74, "O159–Al221": 2.97, "Al197–O238": 3.35}}, {"eV_higher": 1.08, "net_spin_moment_mu_B": 0, "new_bonds_angstrom": {"Si141–H287": 1.55, "O285–H286": 0.98}, "broken_bonds_angstrom": {"O160–Al201": 2.57, "Al248–O285": 2.4}}, {"eV_higher": 1.65, "net_spin_moment_mu_B": 0, "new_bonds_angstrom": {"O162–H287": 0.97, "O223–Al273": 2.09, "O226–Al268": 1.82, "O257–H286": 0.97}, "broken_bonds_angstrom": {"O157–Al268": 2.74, "Al248–O278": 2.7, "O257–Al268": 2.76}}, {"eV_higher": 2.69, "net_spin_moment_mu_B": 0, "new_bonds_angstrom": {"Si141–Al197": 2.5, "O152–H286": 1.0, "O162–Al197": 1.84, "O211–H287": 0.98}, "broken_bonds_angstrom": {"O152–Al197": 3.68, "O159–Al221": 2.73, "Al197–O238": 3.47}}, {"eV_higher": 3.49, "net_spin_moment_mu_B": 0, "new_bonds_angstrom": {"Si141–Al197": 2.62, "O162–Al197": 1.84, "O278–H287": 1.01, "O285–H286": 0.98}, "broken_bonds_angstrom": {"O152–Al197": 3.7, "O159–Al221": 2.68, "Al197–O238": 3.36, "Al248–O285": 2.34}}, {"eV_higher": 4.2, "net_spin_moment_mu_B": 0, "new_bonds_angstrom": {"Si141–Al197": 2.47, "O162–Al197": 1.84, "O211–H286": 0.98, "O285–H287": 0.98}, "broken_bonds_angstrom": {"O152–Al197": 3.63, "O159–Al221": 2.71, "Al197–O238": 3.46, "Al248–O285": 2.62}}]}, "charge 0": {"r²SCAN": [{"eV_higher": 0.2, "net_spin_moment_mu_B": 0, "new_bonds_angstrom": {"Si141–H287": 1.51, "Al253–H286": 1.71, "Al268–H286": 1.74}, "broken_bonds_angstrom": {"O152–Al268": 2.42, "O159–Al221": 2.49, "O160–Al201": 2.54}}, {"eV_higher": 0.86, "net_spin_moment_mu_B": 0, "new_bonds_angstrom": {"Si141–H286": 1.48, "O161–Al248": 1.79, "Al197–O278": 1.84, "Al197–H287": 1.55}, "broken_bonds_angstrom": {"O159–Al197": 2.7, "O160–Al264": 2.48, "O161–Al175": 2.72, "Al248–O278": 3.44, "Al248–O285": 3.44}}, {"eV_higher": 0.91, "net_spin_moment_mu_B": 0, "new_bonds_angstrom": {"Si141–H287": 1.51, "Al273–H286": 1.62}, "broken_bonds_angstrom": {"O159–Al221": 2.66}}, {"eV_higher": 0.98, "net_spin_moment_mu_B": 0, "new_bonds_angstrom": {"O211–Al253": 2.13, "H286–H287": 0.75}}, {"eV_higher": 1.92, "net_spin_moment_mu_B": 0, "new_bonds_angstrom": {"Si137–H287": 1.59, "Si141–Al197": 2.54, "O152–H286": 1.01, "O162–Al197": 1.93}, "broken_bonds_angstrom": {"O152–Al197": 3.93, "O159–Al221": 2.5, "Al197–O238": 3.25}}, {"eV_higher": 2.4, "net_spin_moment_mu_B": 0, "new_bonds_angstrom": {"O152–H286": 1.02, "Al197–H287": 1.53, "O223–Al273": 2.04}, "broken_bonds_angstrom": {"O152–Al197": 3.04}}]}}, "charges_tried_and_not_held_with_the_passivant": {"HSE06": {"+1": "a hole lay in the stack's own filled states, wholly or in part"}, "r²SCAN": {"+1": "a hole lay in the stack's own filled states, wholly or in part"}}, "run_times": ["r²SCAN relaxation in our DFT code, 45 runs (284 to 286 atoms): 49 to 573 s each on 16 vCPUs (AMD EPYC, AMD EPYC 9755, AMD EPYC 9R45, Intel Xeon, Intel Xeon 6975P-C, Intel Xeon Platinum 8488C).", "search of the defect's forms with the learned potential PET-MAD, 6 runs (284 to 286 atoms): 331 to 653 s each on 16 vCPUs (AMD EPYC, Intel Xeon).", "r²SCAN single point with a search for lower states in our DFT code, 7 runs (284 to 286 atoms): 80 to 444 s each on 16 vCPUs (AMD EPYC, AMD EPYC 9755, Intel Xeon).", "r²SCAN rough single points on the proposed forms in our DFT code, 14 runs (284 to 286 atoms): 17 to 448 s each on 16 vCPUs (AMD EPYC, AMD EPYC 9755, Intel Xeon).", "relaxations with a learned potential, and not DFT, 15 runs (284 to 286 atoms): 8 to 26 s each on one shared H100.", "r²SCAN relaxation in our DFT code, 37 runs (284 to 286 atoms): 10 to 34 s each on one H100.", "HSE06 relaxation in our DFT code, 5 runs (285 to 286 atoms): 221 to 1,156 s each on 16 vCPUs (AMD EPYC, AMD EPYC 9755, Intel Xeon, Intel Xeon Platinum 8488C).", "HSE06 single point with a search for lower states in our DFT code (285 atoms): 33 s on one H200.", "HSE06 relaxation in our DFT code, 11 runs (284 to 286 atoms): 13 to 49 s each on one H100.", "HSE06 single point with a search for lower states in our DFT code, 7 runs (284 to 286 atoms): 29 to 39 s each on one H100.", "HISS single point with a search for lower states in our DFT code, 7 runs (284 to 286 atoms): 43 to 79 s each on one H100.", "HISS single point with a search for lower states in our DFT code (285 atoms): 75 s on one H200.", "TASK single point with a search for lower states in our DFT code, 7 runs (284 to 286 atoms): 11 to 14 s each on one H100.", "TASK single point with a search for lower states in our DFT code (285 atoms): 85 s on 16 vCPUs (AMD EPYC).", "r²SCAN single point with a search for lower states in our DFT code, 4 runs (286 atoms): 10 to 16 s each on one H100.", "r²SCAN displacements of hydrogen in our DFT code (286 atoms): 1,719 s on 16 vCPUs (Intel Xeon).", "HSE06 single point with a search for lower states in our DFT code, 2 runs (286 atoms): 846 to 865 s each on 32 vCPUs (AMD EPYC 9755)."]}